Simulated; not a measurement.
{"series": "W(CH2)*, on the clean faces of conductors", "what_changes": "the face", "about": "These values are gathered from the members' own records, and the series may have further members that aren't given here. A pair of members is compared in the methods that have both. The methods disagree on it if two put it in opposite orders, each by more than any stated margin, and it's otherwise too close to tell if one is within that margin. Signs are counted likewise. A percentage is null where the mean size is within the margin. Agreement between methods doesn't show that they're right.", "quantities": [{"quantity": "the energy of W(solid) + CH4(g) → W(CH2)* + H2(g), in eV", "methods_and_checks": ["Plane-wave PAW DFT. rev-vdW-DF2 made the structures and vibrations, from starts that learned potentials proposed, and r²SCAN+rVV10, optB88-vdW and RPBE are single points on those structures. optB88-vdW is close kin to rev-vdW-DF2, so their agreement shows little, and RPBE has no dispersion, so it binds large fragments too weakly. A star marks what is adsorbed. Each fragment is alone in its cell on a clean face, where a film that grows is crowded and rough. Energies are electronic, with no zero-point energy unless they say so. Against 9 binding energies of H, O and small molecules on Ru, Rh and Ir, derived from measurements, the mean absolute error was 0.33 eV (29% of the mean size) in rev-vdW-DF2, 0.49 (43%) in r²SCAN+rVV10, 0.33 (29%) in optB88-vdW and 0.29 (25%) in RPBE. In rev-vdW-DF2, all of them were too strong. RPBE's error is mostly that of NH₃ and two alkanes, which it binds too weakly or not at all. In rev-vdW-DF2, 7 differences between them of over 0.2 eV (0.61 on average) were 25% off, and 100% had the right sign. So rev-vdW-DF2 missed our pass mark (0.2 eV and 25%, with differences under 50% off and 85% right in sign). Trends between faces are barely tested. No measured case had a halogen, a precursor or a large ligand, or was on Mo or a compound. In all 26 whole reactions that were checked against tabulated enthalpies (of metal halides, carbonyls and RuO₄), all four methods put the way from the gaseous precursor to the film too far uphill, by a mean 1.6 to 1.9 eV a molecule (47% to 57% of the mean size). Their spread doesn't show this error, and how it's shared among the steps is unknown."], "members": [{"member": "W(110)", "rev-vdW-DF2": 1.73, "r²SCAN+rVV10": 1.74, "optB88-vdW": 1.76, "RPBE": 2.14}, {"member": "tetragonal WSi₂(112)", "rev-vdW-DF2": 1.55, "r²SCAN+rVV10": 1.56, "optB88-vdW": 1.55, "RPBE": 1.7}], "agreement": {"margin": 0.05, "all methods but RPBE": {"on_each_member's_sign": {"agree": 2, "disagree": 0}, "on_each_pair's_order": {"agree": 1, "disagree": 0}}, "all methods": {"on_each_member's_sign": {"agree": 2, "disagree": 0}, "on_each_pair's_order": {"agree": 1, "disagree": 0}}, "r²SCAN+rVV10 against rev-vdW-DF2": {"on_each_member's_sign": {"agree": 2, "disagree": 0}, "on_each_pair's_order": {"agree": 1, "disagree": 0}, "mean_difference": 0.01, "mean_absolute_difference_as_percent_of_the_mean_size": 0.6, "mean_absolute_difference_in_changes_between_members_as_percent_of_their_mean_size": 0.0}, "optB88-vdW against rev-vdW-DF2": {"on_each_member's_sign": {"agree": 2, "disagree": 0}, "on_each_pair's_order": {"agree": 1, "disagree": 0}, "mean_difference": 0.015, "mean_absolute_difference_as_percent_of_the_mean_size": 0.9, "mean_absolute_difference_in_changes_between_members_as_percent_of_their_mean_size": 16.7}, "RPBE against rev-vdW-DF2": {"on_each_member's_sign": {"agree": 2, "disagree": 0}, "on_each_pair's_order": {"agree": 1, "disagree": 0}, "mean_difference": 0.28, "mean_absolute_difference_as_percent_of_the_mean_size": 17.1, "mean_absolute_difference_in_changes_between_members_as_percent_of_their_mean_size": 144.4}}}]}